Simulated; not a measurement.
{"formula": "Tl2TiBr5Cl", "space_group": "I4mm", "property": "Bader charges", "method": {"name": "r²SCAN+rVV10, with Bader's analysis of the density", "program": "our DFT code", "known_error": "In our tests on over 100 crystals, our DFT code's and VASP's mean charges of an element differed by 0.01 e in the median, and by about 0.3 e at most, in perchlorates, where our DFT code's match a calculation with all the electrons."}, "notes": ["A Bader charge is not an oxidation state: in a salt it's usually smaller, and in an alloy it also counts how the atoms share the space.", "Our own script averages the atoms' charges, and gives any maximum of the density on a bond between two like atoms of a non-metal or metalloid to those atoms.", "The values leave out spin–orbit coupling.", "The remaining notes are on the crystal's structure and ground state.", "The gap of a halide in r²SCAN+rVV10 is typically 25 to 35% too narrow, by our tests."], "values": {"mean_charges_e": {"Tl": 0.77, "Ti": 1.97, "Br": -0.58, "Cl": -0.63}, "mean_basin_volumes_Å3": {"Tl": 30.7, "Ti": 8.8, "Br": 32.4, "Cl": 28.7}}, "structure": {"cell": {"a": 7.256, "c": 9.91}, "sites": [["Tl", "4b", 0, 0.5, 0], ["Ti", "2a", 0, 0, 0.2539], ["Br", "2a", 0, 0, 1.0021], ["Br", "8c", 0.2446, 0.2446, 0.2496], ["Cl", "2a", 0, 0, 0.4872]], "relaxed_in": "r²SCAN+rVV10", "starting_structure": "a calculated one from the Alexandria database"}, "ground_state": {"method": "r²SCAN+rVV10", "program": "our DFT code", "energy_above_hull_meV_per_atom": 5, "magnetic_order": "none"}, "run_times": {"this_property": ["Our DFT code, r²SCAN+rVV10 single point with Bader charges (9 atoms, 144 k-points): 20 s on 4 vCPUs (Intel Xeon)."]}}